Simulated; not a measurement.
{"formula": "LaMg2GeN", "space_group": "Cmcm", "property": "orbital make-up of the electronic states", "method": {"name": "r²SCAN, with Löwdin's projections of the states", "program": "our DFT code", "known_error": "In our tests on 61 crystals, our DFT code and VASP agreed within 0.05 eV on a centre and 1 point on a share nine times in ten, but another choice of orbitals often changes a share by 10 to 60% of itself, and typically moves a centre by 0.1 eV, or by 0.3 for an early metal's d and 0.7 for a metal's p."}, "notes": ["Our DFT code projects the states on free atoms' orbitals, made orthogonal by Löwdin's method, and our own script averages over energy, so counts and shares are approximate.", "A shell's centre is the mean energy of the middle 80% of its filled states, over all its element's atoms, and its marks are the means around their 10% and 90% points. Its count includes its share of the bonds, so a formally empty shell has one too.", "What a shell has below the lowest energy that is counted, as in the 2s bands of N, O and F, is left out, so its count can be short.", "Energies are from the Fermi level, and states are counted down to −12 eV, or −17 for Ge 4s. A shell may have gaps between its marks, so its centre is a mean and needn't be a level. Weight in a distant band can pull a mark far out, and the centre too.", "Densities of states are of both spins, and are converged to about 5%, except beside narrow peaks and in dips. Those at the Fermi level are averaged over about 0.1 eV, so beside a steep edge they take in its tail.", "The rest of the states lies in shells that aren't named, such as most elements' outer s, or in no orbital, as between the atoms. Most metals' empty p shells aren't projected on, so their neighbours' counts and shares take in part of that weight.", "The d shell of La is wide enough to take in part of the neighbours' states, so its weight in the filled states and at the Fermi level can be too high.", "The f shell of La is empty in the free atom, so its count is mixed in from other states, and its weight in the filled states and at the Fermi level depends much on the projection."], "caution": "The crystal's structure or ground state is in some doubt; see the notes after the results.", "structure": {"cell": {"a": 3.972, "b": 12.412, "c": 7.657}, "sites": [["La", "4c", 0, 0.4627, 0.25], ["Mg", "8f", 0, 0.16, 0.054], ["Ge", "4c", 0, 0.7341, 0.25], ["N", "4a", 0, 0, 0]], "relaxed_in": "r²SCAN", "starting_structure": "a calculated one from the Alexandria database"}, "values": {"filled_shells": {"La 5d": {"electrons_per_atom": 1.7, "centre_eV": -3.04, "lower_mark_eV": -6.0, "upper_mark_eV": -1.4}, "La 4f": {"electrons_per_atom": 0.2, "centre_eV": -2.23, "lower_mark_eV": -4.0, "upper_mark_eV": -1.0}, "Ge 4s": {"electrons_per_atom": 1.6, "centre_eV": -8.87, "lower_mark_eV": -9.7, "upper_mark_eV": -5.6}, "Ge 4p": {"electrons_per_atom": 4.2, "centre_eV": -2.46, "lower_mark_eV": -4.6, "upper_mark_eV": -1.0}, "N 2p": {"electrons_per_atom": 4.4, "centre_eV": -3.04, "lower_mark_eV": -4.4, "upper_mark_eV": -1.9}}, "states_at_the_fermi_level_per_eV_per_atom": 0.087, "mean_states_per_eV_per_atom_in_ranges_from_the_fermi_level": {"−1.5 to 0 eV": 0.21, "−0.3 to 0 eV": 0.077, "0 to 0.3 eV": 0.077, "0 to 1.5 eV": 0.39}, "shares_at_the_fermi_level_percent": {"La 5d": 44, "Ge 4p": 43, "La 4f": 4, "N 2p": 2, "Ge 4s": 1, "the rest": 6}, "states_at_the_fermi_level_per_eV_per_atom_of_its_element": {"La 5d": 0.19, "La 4f": 0.019, "Ge 4s": 0.003, "Ge 4p": 0.19, "N 2p": 0.009}}, "ground_state": {"method": "r²SCAN", "program": "our DFT code", "energy_above_hull_meV_per_atom": 63, "magnetic_order": "none"}, "notes_on_the_results": {"notes": ["Within 1.5 eV of the Fermi level the density of states, per eV and atom and averaged over about 0.1 eV, is highest (0.84) at the upper end of that range. Within 1.5 eV of the Fermi level it is lowest (0.067) at −0.30 eV.", "The remaining notes are on the crystal's structure and ground state.", "The ground state's bands, in r²SCAN, touch or overlap only slightly, and that functional can close a real gap."]}, "run_times": {"this_property": ["Our DFT code, r²SCAN single point with density of states (10 atoms, 405 k-points, 2,601-point k-mesh for the density of states): 36 s on 16 vCPUs (Intel Xeon)."]}}